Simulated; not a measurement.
{"formula": "ReI3", "space_group": "P2_1/m", "property": "point defect", "of": {"defect": "Se on I's site", "site": ["I", "2e", 0.4613, 0.25, 0.5634]}, "method": {"name": "DD-RSH-CAM supercell at one k-point, with the atoms held where r²SCAN+rVV10 left them after a search in PBEsol, and corrected for its size", "program": "VASP 6.6.1, with our DFT code for the band gap and the permittivities, and pydefect 0.10.1 for the correction", "known_error": "Four deep acceptors' levels were 0.4 to 1.2 eV deeper than measured."}, "notes": ["Only the nearest neighbours are listed, so longer bonds may be left out."], "caution": "Some of these results are doubtful; see the notes after them.", "structure": {"cell": {"a": 8.826, "b": 11.366, "c": 9.31, "beta": 109.68}, "sites": [["Re", "2e", 0.1743, 0.25, 0.364], ["Re", "4f", 0.1697, 0.1411, 0.1385], ["I", "2e", 0.1546, 0.25, 0.8694], ["I", "2e", 0.4613, 0.25, 0.5634], ["I", "2e", 0.8909, 0.25, 0.3932], ["I", "4f", 0.1535, 0.5907, 0.9832], ["I", "4f", 0.1719, 0.0082, 0.3868], ["I", "4f", 0.4758, 0.0899, 0.1947]], "relaxed_in": "r²SCAN+rVV10", "starting_structure": "a calculated one from the Materials Project"}, "values": {"host_band_gap_eV": 1.56, "stable_charges": null, "transition_levels": [{"charges": "0/-1", "above_valence_band_eV": null, "below_conduction_band_eV": null}]}, "ground_state": {"method": "r²SCAN+rVV10", "program": "our DFT code", "energy_above_hull_meV_per_atom": 0, "magnetic_order": "none"}, "notes_on_the_results": {"notes": ["Charges from +1 to −1 were calculated, in a supercell of 48 atoms whose images lie 10.5 Å apart. There, at one mean-value k-point, away from Γ, VASP relaxed ten defect structures with PBEsol, and then, with r²SCAN+rVV10, the best at each charge that the defect held. A relaxation stops, often at its first step in the second functional, once it is predicted to gain under 4 meV more in the first or 8 meV in the second, and that gain is counted. One that runs out of steps may have up to 50 meV left. The size correction (after Kumagai and Oba) uses a static permittivity of 6.1 to 7.9 by axis. Of three sites it is on the one that is lowest at a charge of −1, by 0.01 and 0.20 eV in PBEsol. Its other charges were started only there, and on another site its levels may differ. Of the six sites that I has, only three were calculated.", "VASP then ran DD-RSH-CAM on three of the defect's structures and on the perfect cell, with the atoms held. Those are the states that were stable in r²SCAN or might become so, and the hybrid hasn't tested any other charge. The valence-band top is the perfect cell's highest level, moved by r²SCAN's step from its k-point to the true top, and the gap of 1.6 eV is DD-RSH-CAM's by our DFT code. These values leave out spin–orbit coupling, which narrows the ground state's gap by 0.05 eV. DD-RSH-CAM's share of exact exchange falls from 100% at short range to 15% at long range, which is the inverse of the crystal's electronic permittivity, and is half way between at 0.4 Å. Where a band edge is made of d levels whose shell isn't full, DD-RSH-CAM's gap can be far too wide: by 1 to 3 eV in the monoxides from MnO to NiO (Liu et al., 2020, J. Phys.: Condens. Matter 32, 015502). In our tests it is 0.7 eV too wide in TiO₂, whose shell is empty, and in LiCoO₂, whose cobalt has no moment, it is 6.5 eV where HSE06 gives 4.2.", "As the Fermi level rises through the gap, the defect's charge seems to go from 0 to −1. (0/−1) isn't settled, and came out 1.46 eV above the valence-band top and 0.10 eV below the conduction-band bottom. No positive state was found to be stable in the gap.", "Counting from the valence-band top, the study from r²SCAN+rVV10's energies, in HSE06's gap of 1.3 eV, has (+1/0) at 0.20 eV; (0/−1) at 0.94 eV. That puts (+1/0) 1.13 eV and (0/−1) 0.39 eV below HSE06's conduction-band bottom.", "At a charge of −1, it has 1 Re at 2.27 Å, where I had 1 Re at 2.59 Å, and lies 0.3 Å off the site. At a charge of 0, with one unpaired electron and 85% of the atoms' spin on eight Re, it has 1 Re at 2.26 Å, where I had 1 Re at 2.59 Å, and lies 0.3 Å off the site.", "At a charge of 0, DD-RSH-CAM leaves a force of 1.5 eV/Å, net of any in the perfect cell, on an atom, so that state might gain up to some tenths of an eV by relaxing.", "At a charge of 0 the host's own atoms have taken moments in the hybrid, which the runs without spin lack. That can make it far too stable, so these levels and energies can't be trusted.", "The remaining notes are on the crystal's structure and ground state.", "At its size, the gap in r²SCAN+rVV10 is typically 20 to 40% too narrow, by our tests, and can be under half the real one."]}, "run_times": {"this_property": ["Our DFT code, r²SCAN DFPT permittivity and Born charges with their ground state (24 atoms, 36 k-points, further k-points of its own for the field's response): 3.6 min on 16 vCPUs (Intel Xeon).", "Our DFT code, RPA@r²SCAN dielectric matrix at one q-point with its ground state (24 atoms, 1 k-point, 3,669 empty bands, 100 eV screening cutoff): 2.4 min on 16 vCPUs (AMD EPYC).", "Our DFT code, DD-RSH-CAM single point (24 atoms, 8 k-points): 5.5 min on 32 vCPUs (Intel Xeon).", "Our DFT code, DD-RSH-CAM's screened stand-in single point with band energies (24 atoms, 8 k-points, bands at 3 k-points): 6.0 min on 32 vCPUs (Intel Xeon).", "Our DFT code, r²SCAN single point (24 atoms, 12 k-points): 35 s on 4 vCPUs (AMD EPYC).", "Our DFT code, r²SCAN single point (24 atoms, 48 k-points): 25 s on 16 vCPUs (AMD EPYC).", "Our DFT code, r²SCAN single point with band energies, 3 runs (24 atoms): from 20 s (24 k-points, bands at 4 k-points) to 80 s (36 k-points, bands at 71 k-points) on 16 vCPUs (AMD EPYC), summing to 2.1 min.", "Our DFT code, HSE06 single point with band energies (24 atoms, 8 k-points, bands at 3 k-points): 5.8 min on 32 vCPUs (AMD EPYC).", "Our DFT code, HSE06 single point (24 atoms, 8 k-points): 5.7 min on 32 vCPUs (AMD EPYC).", "Our DFT code, r²SCAN DFPT Γ-point phonons, permittivity and Born charges with their ground state (24 atoms, 36 k-points, further k-points of its own for the field's response): 5.8 min on 16 vCPUs (AMD EPYC).", "pydefect, finite-size charge corrections, 12 runs: 2 to 3 s each on 4 vCPUs (AMD EPYC), summing to 32 s.", "Its runs, timed or not, include those on the perfect crystal, and the semilocal search for the defect's structures."]}}